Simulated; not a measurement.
{"formula": "Ti2Ni3Al", "space_group": "P4/mmm", "property": "optical response and colour of a metal", "method": {"name": "r²SCAN", "program": "dft", "known_error": "In our tests on 21 metals, its reflectance near 633 nm missed the measured one by 4 percentage points in the median, but by 19 to 28 in copper, TiN and AuAl₂, and in an earlier test by 38 in VN."}, "notes": ["The spectrum is that of independent particles, without local fields or spin–orbit coupling. The free electrons' damping isn't calculated, but taken as 0.1 eV. The transitions between bands are smeared by 0.1 eV, and their lifetimes, which would smooth peaks and dips, are left out.", "A reflectance is a flat surface's at normal incidence, and the colour is that of its mirror reflection in daylight. They and ε are means over polarisations. The film is free-standing and has that mean ε, and the sunlight is AM1.5G. The sphere is far smaller than the wavelength, and a value for a range is a mean over photon energy. The dip is the lowest clear local minimum from 390 to 750 nm, and its place is only rough.", "The lowest plasmon is taken as the first energy at which ε₁ rises through zero with an ε₂ under 2, or under 5 if that zero is sharp. The strongest peak of energy loss can lie far higher. Over 8 eV ε₁ often grazes zero, so the plasmon can be many eV wide, and another zero could have counted. Its energy hasn't been tested against measurement."], "values": {"unscreened_plasma_energy_of_free_electrons_eV": 4.75, "least_unscreened_plasma_energy_over_polarisations_eV": 3.41, "polarisation_of_plasmon_and_onset": "across c", "lowest_plasmon_eV": 16.2, "interband_onset_eV": null, "reflectance_percent": {"450 nm": 49, "550 nm": 44, "633 nm": 35, "650 nm": 35}, "permittivity_at_633_nm": {"ε1": 6.2, "ε2": 9.4}, "dip_in_reflectance": {"wavelength_nm": 650, "reflectance_percent": 35}, "interband_ε2": {"0.5 eV": 87, "0.75 eV": 40, "1 eV": 25, "1.25 eV": 14, "1.5 eV": 10, "2 eV": 9.5, "3 eV": 18, "5 eV": 8.3}, "colour_CIELAB": {"L*": 71, "a*": -6, "b*": -7, "C*": 9}, "sunlight_absorbed_by_an_opaque_piece_percent": 43, "daylight_through_a_10_nm_film_percent": 29, "width_of_hyperbolic_range_eV": 0.0, "absorption_of_a_small_sphere_in_water_um2_per_um3": {"400 to 700 nm": 12, "700 to 1350 nm": 9.3}, "mean_interband_ε2_from_800_to_2500_nm": 30}, "structure": {"cell": {"a": 2.929, "c": 8.991}, "sites": [["Ti", "2g", 0, 0, 0.1718], ["Ni", "1c", 0.5, 0.5, 0], ["Ni", "2h", 0.5, 0.5, 0.3399], ["Al", "1b", 0, 0, 0.5]], "relaxed_in": "r²SCAN", "starting_structure": "a calculated one from the Alexandria database"}, "ground_state": {"method": "r²SCAN", "program": "dft", "energy_above_hull_meV_per_atom": 101, "magnetic_order": "none"}, "notes_on_the_results": {"notes": ["The free electrons' plasma energy is 4.75 eV (5.3 across c and 3.4 along c). The plasmon is given for light polarised across c, where the crystal conducts best. That polarisation's ε₁ first rises through zero at 1.69 eV, but with an ε₂ of 11 that is too damped to count as a plasmon. The lowest zero that is sharp, or has little loss, is the plasmon at 16.20 eV.", "Up to 8 eV, the mean ε₂ of the transitions between bands has a local peak of 20 at 2.6 eV. For light polarised across c, the ε₂ of the transitions between bands is already over 1 at 0.3 eV, the lowest energy that is looked at, so no onset is given. A clear window, in which it stays under 1 just above the plasmon, is looked for only where the plasmon lies under 5 eV.", "At 633 nm, depending on the polarisation, it reflects 37% across c and 31% along c, a contrast of 6 points.", "Between 0.5 and 5 eV, a small sphere of it in water absorbs with its most prominent peak at 1.65 eV, where its cross-section for each volume is 19 μm² per μm³ and ε is −2.8 + 6.0i for the polarisation that absorbs most. By 5 eV that cross-section has risen further, to 57. The sphere's plasmon needs ε₁ near −3.5 and a small ε₂.", "From 3.42 eV to 3.67 eV, ε₁ is negative for one polarisation and positive for another, and that is the widest of several such stretches. But to count as hyperbolic it has to be larger in size than ε₂ in both, and no such range is 0.05 eV wide. Within that stretch it comes nearest at 3.52 eV, where ε is 2.0 + 15i across c and −1.6 + 17i along c."]}, "run_times": {"this_property": ["r²SCAN single point with independent-particle optics (6 atoms, 726 k-points, 363-point k-mesh for the optics, 93 bands, k·p interpolation between the k-points): 68 s on 4 vCPUs (Intel Xeon)."]}}